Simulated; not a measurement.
{"formula": "La2Cu2O2SeS", "space_group": "P4mm", "property": "dielectric response", "method": {"name": "r²SCAN perturbation theory, at 0 K", "program": "dft"}, "notes": ["Our six compounds of Cu had electronic permittivities 15 to 38% too high.", "The indices and the reflectance, at normal incidence, hold well below the gap and above the vibrations, and the polarisability is by Clausius and Mossotti's relation. A single permittivity is a mean over directions, and the single index and the reflectance follow from the mean electronic permittivity. The principal indices are listed lowest first, and the birefringence is their spread.", "Tensors have x along a and y in the plane of a and b, and a Born tensor is that of the atom at its site's listed position, with a row for each direction of the field. An element's sites are numbered in the structure's order.", "The listed frequencies are harmonic, at Γ and transverse, with each degenerate set given once. Stability away from Γ wasn't calculated.", "The static permittivity is for a cell that keeps its shape, so it leaves out any part from a piezoelectric strain.", "The remaining notes are on the crystal's structure and ground state.", "r²SCAN binds monovalent Cu in oxides too weakly against divalent Cu and the metal, by about 0.1 eV for each Cu atom in our test against measurement. So it makes Cu₂O unstable against CuO and Cu, though the real one is stable.", "r²SCAN puts Cu's and Ag's filled d levels too high, so such a compound's gap is typically 0.6 to 1.1 eV too narrow, and can close."], "caution": "Some of these results are doubtful; see the notes after them.", "structure": {"cell": {"a": 4.017, "c": 8.691}, "sites": [["La", "1a", 0, 0, 0], ["La", "1b", 0.5, 0.5, 0.2883], ["Cu", "2c", 0.5, 0, 0.6621], ["O", "2c", 0.5, 0, 0.1439], ["Se", "1a", 0, 0, 0.485], ["S", "1b", 0.5, 0.5, 0.8097]], "relaxed_in": "r²SCAN", "starting_structure": "a calculated one from the Materials Project"}, "values": {"static_permittivity": 20.4, "electronic_permittivity": 6.89, "ionic_permittivity": 13.6, "refractive_index": 2.63, "principal_refractive_indices": [2.489, 2.692, 2.692], "birefringence": 0.203, "reflectance_below_the_gap": 0.201, "electronic_polarisability_Å3_per_formula_unit": 22.2, "static_permittivity_tensor": [[22.4, 0, 0], [0, 22.4, 0], [0, 0, 16.5]], "electronic_permittivity_tensor": [[7.24, 0, 0], [0, 7.24, 0], [0, 0, 6.19]], "born_charges_e": [{"site": "La1", "mean": 4.71, "tensor": [[4.59, 0, 0], [0, 4.59, 0], [0, 0, 4.94]]}, {"site": "La2", "mean": 4.61, "tensor": [[4.56, 0, 0], [0, 4.56, 0], [0, 0, 4.7]]}, {"site": "Cu", "mean": 0.8, "tensor": [[1.05, 0, 0], [0, 0.97, 0], [0, 0, 0.38]]}, {"site": "O", "mean": -3.22, "tensor": [[-3.11, 0, 0], [0, -3.1, 0], [0, 0, -3.45]]}, {"site": "Se", "mean": -2.24, "tensor": [[-2.48, 0, 0], [0, -2.48, 0], [0, 0, -1.75]]}, {"site": "S", "mean": -2.23, "tensor": [[-2.48, 0, 0], [0, -2.48, 0], [0, 0, -1.75]]}], "infrared_active_frequencies_cm-1": [53, 63, 96, 113, 125, 143, 197, 207, 242, 308, 448, 456], "permittivity_that_each_adds": [0.5, 0.82, 1.14, 2.27, 2.33, 1.14, 0.07, 0.87, 0.23, 3.32, 0.0, 0.86], "other_optical_frequencies_cm-1": [95, 303], "highest_polar_longitudinal_frequency_cm-1": 551}, "ground_state": {"method": "r²SCAN", "program": "dft", "energy_above_hull_meV_per_atom": 1, "magnetic_order": "none"}, "notes_on_the_results": {"notes": ["The k-mesh may be coarse for the vibrations. It wasn't refined further, since a small error in their forces would change the static permittivity by under 4%.", "Of the 13.6 that the ions add to the mean permittivity, 3.32 comes from the vibration at 308 cm⁻¹ (kinetic energy 91% O), 2.33 from that at 125 cm⁻¹ (51% La, 33% Se and 10% Cu) and 2.27 from that at 113 cm⁻¹ (52% La, 29% Se and 15% Cu). The lowest vibration that adds 0.1 or more is at 53 cm⁻¹ (79% Cu and 12% S), and adds 0.50. The polar vibrations' mean frequency, weighted by what each adds and taken over inverse squares, is 119 cm⁻¹.", "The lowest optical vibration's kinetic energy is 79% Cu and 12% S, and the highest one's 90% O."], "on_the_method": {"known_error": "In our tests against measurements, in r²SCAN, electronic permittivities over 5, in transition metals' compounds, were typically 16% too high (12 crystals), and static ones from 20 to 40 were 16% off (20, mostly measured at room temperature)."}}, "run_times": {"this_property": ["r²SCAN DFPT Γ-point phonons, permittivity and Born charges with their ground state (8 atoms, 100 k-points, further k-points of its own for the field's response): 37 s on 16 vCPUs (AMD EPYC)."]}}